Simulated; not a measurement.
{"formula": "MgZrO3", "space_group": "R-3", "property": "electric field gradients and quadrupole couplings", "method": {"name": "r²SCAN", "program": "dft", "known_error": "In our tests on 74 crystals, 83 quadrupole couplings of various elements lay typically 10% from the measured ones, and within 25% four times in five, though small ones can be far off."}, "notes": ["The gradients are for atoms at rest. Vzz is the tensor's principal value of largest size. A coupling is the size of eQVzz/h, for the isotope's tabulated quadrupole moment Q (Stone, IAEA, INDC(NDS)-0833, 2021).", "The remaining notes are on the crystal's structure and ground state.", "The gap in r²SCAN is typically 20 to 30% too narrow, by our tests."], "caution": "Some of these results are doubtful; see the notes after them.", "structure": {"cell": {"a": 5.335, "c": 14.124}, "sites": [["Mg", "6c", 0, 0, 0.1456], ["Zr", "6c", 0, 0, 0.3588], ["O", "18f", 0.0034, 0.3013, 0.251]], "relaxed_in": "r²SCAN", "starting_structure": "a calculated one from the Alexandria database"}, "values": {"sites": {"Mg": {"Vzz_1e21_V_per_m2": 0.51, "asymmetry": 0.0, "Vzz_axis": "along c", "isotope": "25Mg", "quadrupole_coupling_size_MHz": 2.43, "highest_NQR_line_MHz": 0.729}, "Zr": {"Vzz_1e21_V_per_m2": 7.85, "asymmetry": 0.0, "isotope": "91Zr", "quadrupole_coupling_size_MHz": 33.4, "highest_NQR_line_MHz": 10.0}, "O": {"Vzz_1e21_V_per_m2": 1.8, "asymmetry": 0.82, "isotope": "17O", "quadrupole_coupling_size_MHz": 1.11, "highest_NQR_line_MHz": 0.304}}}, "ground_state": {"method": "r²SCAN", "program": "dft", "energy_above_hull_meV_per_atom": 70, "magnetic_order": "none"}, "notes_on_the_results": {"notes": ["Where the asymmetry is near 1, Vzz's sign and axis say little.", "The remaining notes are on the crystal's structure and ground state.", "Another structure of this formula, one from Alexandria in space group R3c, lies 23 meV per atom below the crystal."]}, "run_times": {"this_property": ["r²SCAN single point with electric field gradients (10 atoms, 7×7×7 k-mesh): 6 s on 4 vCPUs (AMD EPYC)."]}}